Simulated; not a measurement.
{"formula": "Hf4InSn", "space_group": "Cmmm", "property": "Bader charges", "method": {"name": "r²SCAN, with Bader's analysis of the density", "program": "our DFT code", "known_error": "In our tests on over 100 crystals, our DFT code's and VASP's mean charges of an element differed by 0.01 e in the median, and by about 0.3 e at most, in perchlorates, where our DFT code's match a calculation with all the electrons."}, "notes": ["A Bader charge is not an oxidation state: in a salt it's usually smaller, and in an alloy it also counts how the atoms share the space.", "Our own script averages the atoms' charges, and gives any maximum of the density on a bond between two like atoms of a non-metal or metalloid to those atoms.", "Electrons between the atoms, as in an electride, count as an atom's unless the density has a maximum there.", "The values leave out spin–orbit coupling."], "structure": {"cell": {"a": 4.398, "b": 13.638, "c": 4.406}, "sites": [["Hf", "4i", 0, 0.3294, 0], ["Hf", "4j", 0, 0.1712, 0.5], ["In", "2a", 0, 0, 0], ["Sn", "2c", 0.5, 0, 0.5]], "relaxed_in": "r²SCAN", "starting_structure": "a calculated one from the Alexandria database"}, "values": {"mean_charges_e": {"Hf": 0.51, "In": -0.7, "Sn": -1.07}, "mean_basin_volumes_Å3": {"Hf": 19.5, "In": 24.8, "Sn": 28.0}, "electrons_outside_the_atoms_per_formula_unit": 0.27}, "ground_state": {"method": "r²SCAN", "program": "our DFT code", "energy_above_hull_meV_per_atom": 79, "magnetic_order": "none"}, "notes_on_the_results": {"notes": ["The density has maxima away from the nuclei, whose 0.27 electrons per formula unit belong to no atom."]}, "run_times": {"this_property": ["Our DFT code, r²SCAN single point with Bader charges (6 atoms, 672 k-points): 80 s on 4 vCPUs (Intel Xeon)."]}}